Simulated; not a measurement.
{"formula": "VRhPdZn", "space_group": "P4mm", "property": "a calculation that gave no result", "of": {"calculation": "magnetocrystalline anisotropy", "settings": {"functional": "r2SCAN", "self-consistent": false}}, "method": {"name": "magnetocrystalline anisotropy, for the crystal as relaxed in r²SCAN", "program": "dft"}, "notes": ["The remaining notes are on the crystal's structure and ground state.", "A non-collinear magnetic order, of which none was calculated, may be lower.", "r²SCAN can give a metal moments that are too large, or that the real one lacks, and can choose the wrong order."], "caution": "The crystal's structure or ground state is in some doubt; see the notes after the results.", "structure": {"cell": {"a": 2.822, "c": 6.952}, "sites": [["V", "1a", 0, 0, 0], ["Rh", "1b", 0.5, 0.5, 0.2312], ["Pd", "1b", 0.5, 0.5, 0.7323], ["Zn", "1a", 0, 0, 0.4803]], "relaxed_in": "r²SCAN", "starting_structure": "a calculated one from the Alexandria database"}, "ground_state": {"method": "r²SCAN", "program": "dft", "energy_above_hull_meV_per_atom": 70, "magnetic_order": "antiferromagnetic"}, "notes_on_the_results": {"notes": ["The anisotropy is not settled, since the spins' response to spin–orbit coupling comes out unstable. An unstable response may be the method's fault, or the calculated collinear order may be no minimum.", "The remaining notes are on the crystal's structure and ground state.", "In its magnetic order, a distortion shifts atoms by up to 0.06 Å, which is averaged out in the structure that is given."]}, "run_times": {"this_calculation": ["r²SCAN single point with force-theorem magnetic anisotropy (16 atoms, 273 k-points, spin-polarised): 3.0 min on 16 vCPUs (Intel Xeon).", "pymatgen, Ewald sums of magnetic dipoles: 1 s on 4 vCPUs (AMD EPYC).", "r²SCAN single point with force-theorem magnetic anisotropy, stopped by an error, 2 runs (16 atoms, 273 k-points, 2,184-point k-mesh for the non-self-consistent bands, spin-polarised): 5.6 to 13 min each on 16 vCPUs.", "r²SCAN single point with force-theorem magnetic anisotropy, stopped by an error (16 atoms, 273 k-points, 2,184-point k-mesh for the non-self-consistent bands, spin-polarised): 14 min on 32 vCPUs (Intel Xeon).", "Together these used 13 vCPU-hours."]}}